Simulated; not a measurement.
{"material": "TiSi₂ on ZnTe(001)", "family": "semiconductors under one contact", "design": {"semiconductor": "ZnTe", "face": "(001)", "contact": "TiSi2"}, "name": "TiSi₂ on ZnTe(001)", "semiconductor": "ZnTe", "semiconductor_face": "(001)", "contact": "TiSi2", "contact_structure": "C54", "contact_space_group": "Fddd", "spin": "none, so any magnetic order is left out", "terminating_element": null, "segregated_element": null, "method": "Periodic cells of alternating semiconductor and contact, each with two interfaces and its own orientation of the contact, which takes the strain. The learned potential PET-MAD chose each cell's endings and arrangement. Our DFT code then relaxed all but the semiconductor's middle in r²SCAN (PAW, 480 eV). A barrier joins r²SCAN's Fermi level to the bulk's HSE06 band edges through the electrostatic potential in that middle, with spin–orbit coupling in the valence edge. It and the interface energy are means of the cell's two interfaces. The interface energy is against the bulk semiconductor and the strained contact, whose strain energy is the learned potential's, at the chemical potentials given, which are in the middle of any range that is left free, and against the pure element for any added atoms. That with no reservoir has each cell at the potentials that favour it least, of those that the two crystals allow. A relaxation has settled once its forces are under 0.12 eV/Å and the next step promises under 0.03 eV, or once they are under 0.35 eV/Å and two steps have gained under 0.03 eV.", "check_against_measurements": {"summary": "The calculated electron barriers were compared with 84 published values, for cleanly laid metals and a few silicides on 16 semiconductors, and their difference between two semiconductors under one contact was 0.42 eV off (root mean square), or 0.38 eV without two partly finished cases. Diamond, SiC, GaN and ZnO were then set aside, as their barriers had been 0.6 to 1.2 eV off in separate checks of changing the contact, and on the other eleven it was 0.30 eV off, against 0.58 eV for predicting none, with barriers that were 0.16 eV too low on average, and nearly 0.4 eV on ZnS, ZnTe and CdTe. The difference between two contacts on one III–V crystal was worse than predicting none, and so was that between two nitrides or other such compounds on Si or Ge. On Ge, counting a later comparison, six of the seven contacts that were calculated under 0.35 eV measure 0.49 to 0.60. The ordered alloys, InAs, GaSb, AlSb, AlP, BP, BAs, BeTe, CdSe, the polar faces of CdS, compound contacts on any of these but Si and Ge, hole barriers, interface energies and the effect of changing the face are unchecked.", "properties": {"electron barrier": {"bar": "missed, with an error in a change of 0.42 eV, against a bar of 0.40 and 1.50 for predicting no change, once two partly finished cases are counted", "least_change_taken_as_resolved": "0.45 eV"}}, "failed": {"a barrier's change between two contacts on one III–V crystal": "an error in a change of 0.22 eV, against a bar of 0.40 and 0.17 for predicting no change", "a barrier's change between two nitrides or other such compounds on Si or Ge": "an error in a change of 0.36 eV, against a bar of 0.40 and 0.26 for predicting no change"}}, "notes": ["every interface is clean and at 0 K; the search lets the outer 3 to 4 Å of each crystal mix, which for a reactive metal can take up most or all of the contact, as that may be only 11 Å thick", "the search is short and can miss the lowest arrangement, and the barriers have no image lowering or band bending", "the k-mesh is shifted to leave out the zone's centre, so states at a band's very edge aren't sampled; a negative barrier means that the Fermi level lies in the band, and its size is rough", "VASP supplied the band edges' small steps from the k-mesh to the true extrema, and the spin–orbit shift"], "caution": "Some of these results are doubtful; see the notes after them.", "electron_barrier_eV": 0.81, "hole_barrier_eV": 1.15, "hse06_band_gap_eV": 1.96, "interface_energy_J_per_m2": 1.26, "interface_energy_with_no_reservoir_J_per_m2": 1.85, "values_are": "means over the cells", "cells_without_a_result": 0, "barrier_standard_error_eV": 0.1, "barrier_standard_error_is": "from the difference between a cell's two interfaces", "chemical_potentials_against_the_elements_eV": {"Zn": -0.57, "Te": -0.57, "Ti": -0.79, "Si": -0.4}, "cells": [{"contact_face": "(100)", "contact_strains_percent": [5.1, 1.5], "area_angstrom2": 37.4, "formula": "Si19Te17Ti12Zn14", "electron_barrier_eV": 0.84, "hole_barrier_eV": 1.12, "interface_energy_J_per_m2": 1.14, "rough_electron_barriers_at_the_semiconductors_upper_and_lower_faces_from_the_field_in_its_middle_eV": [0.94, 0.73], "k_mesh": [4, 4, 1], "largest_force_eV_per_angstrom": 0.046, "relaxation_settled": true, "thickest_mixed_layer_angstrom": 0.6, "contact_atoms": 31, "contact_atoms_over_3.6_angstrom_from_the_semiconductors": 21, "structure_from_the_learned_potential": {"lattice_angstrom": [[4.324, 4.324, 0.0], [-4.324, 4.324, 0.0], [4.22, 0.024, 36.985]], "species": ["Si", "Si", "Ti", "Ti", "Si", "Si", "Si", "Ti", "Te", "Ti", "Te", "Te", "Zn", "Zn", "Te", "Te", "Zn", "Zn", "Te", "Te", "Zn", "Zn", "Te", "Te", "Zn", "Zn", "Te", "Te", "Zn", "Zn", "Te", "Te", "Zn", "Zn", "Te", "Te", "Zn", "Zn", "Te", "Te", "Ti", "Ti", "Si", "Si", "Si", "Si", "Ti", "Si", "Ti", "Si", "Ti", "Si", "Si", "Si", "Ti", "Si", "Ti", "Si", "Si", "Si", "Ti", "Si"], "cartesian_positions_angstrom": [[-0.682, 6.506, -14.928], [0.984, 2.159, -14.924], [-2.012, 2.17, -14.817], [-4.128, 4.316, -13.783], [-1.28, 4.459, -13.738], [1.469, 4.293, -13.691], [0.569, 6.471, -12.643], [-2.05, 6.514, -12.4], [-0.528, 1.88, -12.1], [0.049, 4.367, -11.443], [-2.212, 4.59, -10.026], [2.202, 4.057, -9.944], [-0.036, 4.315, -8.446], [-4.296, 4.326, -8.348], [-0.027, 2.179, -6.896], [0.028, 6.468, -6.901], [2.162, 6.486, -5.35], [2.162, 2.162, -5.35], [-2.162, 4.324, -3.822], [2.162, 4.324, -3.822], [4.324, 4.324, -2.293], [0.0, 4.324, -2.293], [0.0, 2.162, -0.764], [0.0, 6.486, -0.764], [2.162, 6.486, 0.764], [2.162, 2.162, 0.764], [-2.162, 4.324, 2.293], [2.162, 4.324, 2.293], [4.324, 4.324, 3.822], [0.0, 4.324, 3.822], [0.0, 2.162, 5.35], [0.0, 6.486, 5.35], [2.162, 6.484, 6.876], [2.163, 2.161, 6.854], [-2.205, 4.339, 8.404], [2.2, 4.306, 8.406], [-0.006, 4.316, 9.834], [-0.002, 8.649, 9.997], [0.258, 6.38, 11.481], [-0.239, 2.263, 11.5], [-2.145, 6.511, 12.707], [0.018, 4.341, 13.774], [2.687, 4.241, 13.989], [-2.644, 4.453, 13.989], [-0.72, 6.476, 15.003], [0.757, 2.214, 15.007], [-2.143, 2.185, 15.021], [1.34, 4.354, 16.21], [-4.3, 4.343, 16.165], [-1.304, 4.337, 16.212], [-2.144, 6.506, 17.375], [0.851, 6.523, 17.381], [-0.812, 2.164, 17.377], [-2.959, 4.354, 18.548], [0.02, 4.341, 18.558], [2.998, 4.336, 18.546], [-2.132, 2.193, 19.72], [0.827, 2.166, 19.745], [-0.795, 6.516, 19.734], [1.383, 4.324, 20.878], [-4.302, 4.332, 20.93], [-1.319, 4.374, 20.915]]}, "structure_relaxed_in_r2scan": {"lattice_angstrom": [[4.324, 4.324, 0.0], [-4.324, 4.324, 0.0], [4.187, 0.02, 36.939]], "species": ["Si", "Si", "Ti", "Ti", "Si", "Si", "Si", "Ti", "Te", "Ti", "Te", "Te", "Zn", "Zn", "Te", "Te", "Zn", "Zn", "Te", "Te", "Zn", "Zn", "Te", "Te", "Zn", "Zn", "Te", "Te", "Zn", "Zn", "Te", "Te", "Zn", "Zn", "Te", "Te", "Zn", "Zn", "Te", "Te", "Ti", "Ti", "Si", "Si", "Si", "Si", "Ti", "Si", "Ti", "Si", "Ti", "Si", "Si", "Si", "Ti", "Si", "Ti", "Si", "Si", "Si", "Ti", "Si"], "cartesian_positions_angstrom": [[-0.675, 6.504, -14.964], [1.004, 2.131, -14.952], [-2.016, 2.148, -14.787], [-4.118, 4.302, -13.793], [-1.241, 4.455, -13.765], [1.471, 4.244, -13.689], [0.532, 6.394, -12.772], [-2.013, 6.522, -12.412], [-0.473, 1.844, -12.083], [0.026, 4.334, -11.45], [-2.19, 4.624, -9.979], [2.169, 4.167, -9.943], [-0.034, 4.322, -8.423], [-4.306, 4.33, -8.367], [-0.026, 2.175, -6.876], [0.022, 6.483, -6.883], [2.162, 6.486, -5.35], [2.162, 2.162, -5.35], [-2.162, 4.324, -3.822], [2.162, 4.324, -3.822], [4.324, 4.324, -2.293], [0.0, 4.324, -2.293], [0.0, 2.162, -0.764], [0.0, 6.486, -0.764], [2.162, 6.486, 0.764], [2.162, 2.162, 0.764], [-2.162, 4.324, 2.293], [2.162, 4.324, 2.293], [4.324, 4.324, 3.822], [0.0, 4.324, 3.822], [0.0, 2.162, 5.35], [0.0, 6.486, 5.35], [2.162, 6.485, 6.901], [2.163, 2.161, 6.875], [-2.174, 4.341, 8.42], [2.18, 4.305, 8.42], [0.003, 4.321, 9.928], [0.003, 8.649, 9.989], [0.29, 6.428, 11.52], [-0.259, 2.218, 11.53], [-2.143, 6.498, 12.698], [0.016, 4.336, 13.776], [2.654, 4.204, 14.022], [-2.62, 4.475, 14.025], [-0.75, 6.431, 14.988], [0.785, 2.249, 14.989], [-2.141, 2.177, 14.979], [1.327, 4.361, 16.202], [-4.303, 4.339, 16.09], [-1.293, 4.317, 16.206], [-2.146, 6.498, 17.322], [0.782, 6.526, 17.362], [-0.752, 2.151, 17.359], [-2.895, 4.347, 18.509], [0.016, 4.339, 18.528], [2.92, 4.326, 18.506], [-2.143, 2.176, 19.676], [0.771, 2.161, 19.692], [-0.739, 6.516, 19.698], [1.422, 4.305, 20.83], [-4.302, 4.335, 20.899], [-1.384, 4.375, 20.848]]}}, {"contact_face": "(113)", "contact_strains_percent": [3.7, 0.7], "area_angstrom2": 74.8, "formula": "Si40Te37Ti24Zn32", "electron_barrier_eV": 0.74, "hole_barrier_eV": 1.22, "interface_energy_J_per_m2": 1.29, "rough_electron_barriers_at_the_semiconductors_upper_and_lower_faces_from_the_field_in_its_middle_eV": [0.82, 0.66], "k_mesh": [4, 4, 1], "largest_force_eV_per_angstrom": 0.063, "relaxation_settled": true, "thickest_mixed_layer_angstrom": 0.0, "contact_atoms": 64, "contact_atoms_over_3.6_angstrom_from_the_semiconductors": 43, "structure_from_the_learned_potential": {"lattice_angstrom": [[-8.647, 0.0, 0.0], [-4.324, -8.647, 0.0], [4.174, 3.334, 40.055]], "species": ["Ti", "Ti", "Ti", "Ti", "Si", "Si", "Si", "Si", "Si", "Si", "Si", "Si", "Ti", "Ti", "Ti", "Ti", "Te", "Te", "Te", "Te", "Te", "Zn", "Zn", "Zn", "Zn", "Te", "Te", "Te", "Te", "Zn", "Zn", "Zn", "Zn", "Te", "Te", "Te", "Te", "Zn", "Zn", "Zn", "Zn", "Te", "Te", "Te", "Te", "Zn", "Zn", "Zn", "Zn", "Te", "Te", "Te", "Te", "Zn", "Zn", "Zn", "Zn", "Te", "Te", "Te", "Te", "Zn", "Zn", "Zn", "Zn", "Te", "Te", "Te", "Te", "Zn", "Zn", "Zn", "Zn", "Te", "Te", "Te", "Te", "Zn", "Zn", "Zn", "Zn", "Te", "Te", "Te", "Te", "Ti", "Ti", "Ti", "Ti", "Si", "Si", "Si", "Si", "Si", "Si", "Si", "Si", "Ti", "Ti", "Ti", "Ti", "Si", "Si", "Si", "Si", "Si", "Si", "Si", "Si", "Ti", "Ti", "Ti", "Ti", "Si", "Si", "Si", "Si", "Si", "Si", "Si", "Si", "Ti", "Ti", "Ti", "Ti", "Si", "Si", "Si", "Si", "Si", "Si", "Si", "Si"], "cartesian_positions_angstrom": [[-9.513, -5.977, -17.851], [-3.031, -1.657, -17.794], [-11.685, -8.344, -17.301], [-5.181, -4.008, -17.292], [-7.317, -7.601, -17.124], [-9.489, -3.263, -17.075], [-3.083, -5.619, -16.642], [-5.28, -1.279, -16.531], [-7.398, -5.034, -16.459], [-0.873, -0.686, -16.324], [-9.464, -7.551, -15.842], [-2.914, -3.179, -15.675], [-7.404, -2.429, -15.623], [-5.3, -6.674, -15.574], [-3.151, -0.437, -15.072], [-9.582, -4.886, -15.069], [-5.236, -4.034, -14.542], [-11.476, -6.858, -13.899], [-7.448, -6.601, -13.7], [-8.802, -2.659, -13.2], [-4.379, -1.326, -12.761], [-6.66, -2.184, -11.662], [-2.224, -2.129, -11.578], [-11.016, -6.544, -11.38], [-6.66, -6.522, -11.257], [-2.174, -4.313, -10.023], [-6.44, -4.274, -9.995], [-6.566, -0.063, -9.938], [-2.085, -0.046, -9.886], [-8.638, -4.333, -8.449], [-4.34, -0.015, -8.44], [-4.297, -4.313, -8.408], [-12.948, -8.628, -8.299], [-4.321, -6.446, -6.867], [-8.65, -6.491, -6.931], [-8.648, -2.196, -6.89], [-4.322, -2.158, -6.902], [-6.486, -2.162, -5.35], [-2.162, -2.162, -5.35], [-6.486, -6.486, -5.35], [-10.809, -6.486, -5.35], [-6.486, 0.0, -3.822], [-2.162, 0.0, -3.822], [-6.486, -4.324, -3.822], [-10.809, -4.324, -3.822], [-4.324, -4.324, -2.293], [-8.647, -4.324, -2.293], [0.0, 0.0, -2.293], [-4.324, 0.0, -2.293], [-4.324, -2.162, -0.764], [-8.647, -2.162, -0.764], [-4.324, -6.486, -0.764], [-8.647, -6.486, -0.764], [-10.809, -6.486, 0.764], [-6.486, -6.486, 0.764], [-6.486, -2.162, 0.764], [-2.162, -2.162, 0.764], [-10.809, -4.324, 2.293], [-6.486, -4.324, 2.293], [-6.486, 0.0, 2.293], [-2.162, 0.0, 2.293], [-8.647, -8.647, 3.822], [-4.324, -8.647, 3.822], [-4.324, -4.324, 3.822], [-8.647, -4.324, 3.822], [-8.647, -6.486, 5.35], [-4.324, -6.486, 5.35], [-4.324, -2.162, 5.35], [-8.647, -2.162, 5.35], [-2.155, -2.134, 6.858], [-6.481, -2.144, 6.856], [-10.816, -6.496, 6.864], [-6.489, -6.506, 6.86], [-10.763, -4.307, 8.355], [-6.507, -4.325, 8.37], [-6.494, -0.011, 8.442], [-6.519, -8.642, 8.459], [-4.328, -4.384, 9.787], [-8.672, -0.09, 9.975], [-8.63, -4.348, 9.959], [-8.669, -8.615, 10.023], [-3.618, -6.386, 11.353], [-9.152, -2.279, 11.497], [-4.969, -2.217, 11.539], [-7.945, -6.442, 11.563], [-2.967, -3.973, 13.044], [-9.423, -8.39, 13.091], [-7.166, -2.201, 13.517], [-5.207, -6.495, 13.582], [-9.629, -5.634, 13.71], [-3.135, -1.309, 13.82], [-11.718, -8.205, 14.258], [-5.218, -3.9, 14.323], [-9.378, -3.281, 14.507], [-7.295, -7.586, 14.583], [-3.109, -5.63, 15.013], [-5.215, -1.286, 15.072], [-0.871, -0.567, 15.227], [-7.361, -4.904, 15.238], [-9.56, -7.236, 15.742], [-3.037, -2.946, 15.746], [-7.369, -2.178, 16.047], [-5.22, -6.507, 16.073], [-9.536, -4.596, 16.602], [-3.049, -0.312, 16.606], [-11.728, -8.249, 16.75], [-5.226, -3.913, 16.782], [-9.57, -1.98, 17.322], [-7.425, -6.301, 17.335], [-3.083, -5.564, 17.583], [-5.248, -1.236, 17.597], [-7.414, -3.632, 18.131], [-5.246, -7.958, 18.142], [-9.602, -7.202, 18.311], [-3.113, -2.877, 18.306], [-7.445, -0.941, 18.898], [-5.281, -5.273, 18.901], [-9.589, -4.633, 19.099], [-3.109, -0.286, 19.098], [-11.767, -7.013, 19.682], [-5.285, -2.697, 19.665], [-9.621, -1.943, 19.852], [-7.46, -6.267, 19.859], [-5.306, 0.001, 20.406], [-3.142, -4.335, 20.393], [-7.46, -3.599, 20.661], [-5.297, -7.906, 20.664], [-9.64, -5.97, 21.247], [-3.171, -1.674, 21.166], [-7.487, -0.953, 21.379], [-5.329, -5.317, 21.41], [-9.654, -3.39, 21.945], [-7.498, -7.704, 21.942]]}, "structure_relaxed_in_r2scan": {"lattice_angstrom": [[-8.647, 0.0, 0.0], [-4.324, -8.647, 0.0], [4.13, 3.287, 40.057]], "species": ["Ti", "Ti", "Ti", "Ti", "Si", "Si", "Si", "Si", "Si", "Si", "Si", "Si", "Ti", "Ti", "Ti", "Ti", "Te", "Te", "Te", "Te", "Te", "Zn", "Zn", "Zn", "Zn", "Te", "Te", "Te", "Te", "Zn", "Zn", "Zn", "Zn", "Te", "Te", "Te", "Te", "Zn", "Zn", "Zn", "Zn", "Te", "Te", "Te", "Te", "Zn", "Zn", "Zn", "Zn", "Te", "Te", "Te", "Te", "Zn", "Zn", "Zn", "Zn", "Te", "Te", "Te", "Te", "Zn", "Zn", "Zn", "Zn", "Te", "Te", "Te", "Te", "Zn", "Zn", "Zn", "Zn", "Te", "Te", "Te", "Te", "Zn", "Zn", "Zn", "Zn", "Te", "Te", "Te", "Te", "Ti", "Ti", "Ti", "Ti", "Si", "Si", "Si", "Si", "Si", "Si", "Si", "Si", "Ti", "Ti", "Ti", "Ti", "Si", "Si", "Si", "Si", "Si", "Si", "Si", "Si", "Ti", "Ti", "Ti", "Ti", "Si", "Si", "Si", "Si", "Si", "Si", "Si", "Si", "Ti", "Ti", "Ti", "Ti", "Si", "Si", "Si", "Si", "Si", "Si", "Si", "Si"], "cartesian_positions_angstrom": [[-9.487, -5.94, -17.843], [-3.019, -1.618, -17.781], [-11.687, -8.311, -17.299], [-5.157, -4.018, -17.26], [-7.285, -7.604, -17.141], [-9.482, -3.272, -17.099], [-3.06, -5.618, -16.652], [-5.318, -1.252, -16.576], [-7.409, -4.989, -16.463], [-0.868, -0.638, -16.33], [-9.44, -7.555, -15.857], [-2.895, -3.188, -15.666], [-7.404, -2.42, -15.6], [-5.237, -6.657, -15.62], [-3.129, -0.442, -15.117], [-9.554, -4.795, -15.098], [-5.228, -3.98, -14.515], [-11.453, -6.808, -13.928], [-7.353, -6.62, -13.761], [-8.792, -2.632, -13.17], [-4.419, -1.217, -12.752], [-6.644, -2.202, -11.664], [-2.273, -2.14, -11.632], [-10.955, -6.596, -11.398], [-6.671, -6.557, -11.283], [-2.192, -4.332, -10.044], [-6.452, -4.308, -9.995], [-6.582, -0.083, -9.896], [-2.093, -0.068, -9.88], [-8.658, -4.34, -8.477], [-4.342, -0.015, -8.446], [-4.3, -4.331, -8.427], [-12.968, -8.628, -8.291], [-4.324, -6.45, -6.847], [-8.652, -6.49, -6.913], [-8.653, -2.208, -6.876], [-4.323, -2.168, -6.893], [-6.486, -2.162, -5.35], [-2.162, -2.162, -5.35], [-6.486, -6.486, -5.35], [-10.809, -6.486, -5.35], [-6.486, 0.0, -3.822], [-2.162, 0.0, -3.822], [-6.486, -4.324, -3.822], [-10.809, -4.324, -3.822], [-4.324, -4.324, -2.293], [-8.647, -4.324, -2.293], [0.0, 0.0, -2.293], [-4.324, 0.0, -2.293], [-4.324, -2.162, -0.764], [-8.647, -2.162, -0.764], [-4.324, -6.486, -0.764], [-8.647, -6.486, -0.764], [-10.809, -6.486, 0.764], [-6.486, -6.486, 0.764], [-6.486, -2.162, 0.764], [-2.162, -2.162, 0.764], [-10.809, -4.324, 2.293], [-6.486, -4.324, 2.293], [-6.486, 0.0, 2.293], [-2.162, 0.0, 2.293], [-8.647, -8.647, 3.822], [-4.324, -8.647, 3.822], [-4.324, -4.324, 3.822], [-8.647, -4.324, 3.822], [-8.647, -6.486, 5.35], [-4.324, -6.486, 5.35], [-4.324, -2.162, 5.35], [-8.647, -2.162, 5.35], [-2.155, -2.113, 6.881], [-6.474, -2.135, 6.88], [-10.818, -6.496, 6.887], [-6.491, -6.491, 6.885], [-10.743, -4.296, 8.352], [-6.469, -4.31, 8.394], [-6.466, -0.005, 8.449], [-6.525, -8.619, 8.472], [-4.279, -4.388, 9.834], [-8.654, -0.101, 9.971], [-8.606, -4.303, 9.973], [-8.655, -8.619, 10.1], [-3.569, -6.408, 11.379], [-9.175, -2.249, 11.508], [-4.966, -2.217, 11.586], [-7.94, -6.375, 11.623], [-2.965, -4.004, 13.061], [-9.453, -8.418, 13.083], [-7.176, -2.183, 13.51], [-5.21, -6.512, 13.568], [-9.507, -5.553, 13.763], [-3.12, -1.276, 13.803], [-11.725, -8.214, 14.241], [-5.227, -3.901, 14.263], [-9.345, -3.22, 14.538], [-7.296, -7.537, 14.554], [-3.124, -5.634, 14.988], [-5.218, -1.291, 15.058], [-0.875, -0.546, 15.22], [-7.358, -4.872, 15.254], [-9.554, -7.281, 15.723], [-3.037, -2.978, 15.705], [-7.346, -2.203, 16.033], [-5.219, -6.542, 16.054], [-9.55, -4.624, 16.582], [-3.078, -0.319, 16.558], [-11.745, -8.264, 16.737], [-5.236, -3.929, 16.759], [-9.554, -1.987, 17.295], [-7.403, -6.315, 17.319], [-3.097, -5.594, 17.565], [-5.261, -1.252, 17.582], [-7.428, -3.66, 18.121], [-5.273, -7.986, 18.13], [-9.614, -7.227, 18.3], [-3.111, -2.902, 18.286], [-7.463, -0.968, 18.887], [-5.302, -5.29, 18.877], [-9.602, -4.654, 19.091], [-3.127, -0.314, 19.079], [-11.79, -7.031, 19.68], [-5.295, -2.709, 19.66], [-9.64, -1.961, 19.831], [-7.479, -6.287, 19.852], [-5.32, -0.024, 20.396], [-3.163, -4.346, 20.39], [-7.498, -3.616, 20.653], [-5.353, -7.954, 20.67], [-9.665, -6.004, 21.23], [-3.192, -1.682, 21.153], [-7.524, -0.981, 21.365], [-5.358, -5.318, 21.397], [-9.69, -3.373, 21.939], [-7.548, -7.706, 21.966]]}}, {"contact_face": "(131)", "contact_strains_percent": [4.6, -2.2], "area_angstrom2": 74.8, "formula": "Si46Te32Ti25Zn29", "electron_barrier_eV": 0.86, "hole_barrier_eV": 1.1, "interface_energy_J_per_m2": 1.33, "rough_electron_barriers_at_the_semiconductors_upper_and_lower_faces_from_the_field_in_its_middle_eV": [0.57, 1.14], "k_mesh": [4, 4, 1], "largest_force_eV_per_angstrom": 0.041, "relaxation_settled": true, "thickest_mixed_layer_angstrom": 0.0, "contact_atoms": 71, "contact_atoms_over_3.6_angstrom_from_the_semiconductors": 49, "structure_from_the_learned_potential": {"lattice_angstrom": [[-8.647, 0.0, 0.0], [-4.324, -8.647, 0.0], [3.321, 2.849, 37.875]], "species": ["Si", "Si", "Si", "Ti", "Ti", "Si", "Si", "Si", "Ti", "Si", "Si", "Ti", "Si", "Si", "Si", "Ti", "Si", "Ti", "Si", "Si", "Ti", "Ti", "Zn", "Te", "Te", "Te", "Te", "Zn", "Zn", "Zn", "Zn", "Te", "Te", "Te", "Te", "Zn", "Zn", "Zn", "Zn", "Te", "Te", "Te", "Te", "Zn", "Zn", "Zn", "Zn", "Te", "Te", "Te", "Te", "Zn", "Zn", "Zn", "Zn", "Te", "Te", "Te", "Te", "Zn", "Zn", "Zn", "Zn", "Te", "Te", "Te", "Te", "Zn", "Zn", "Zn", "Zn", "Te", "Te", "Te", "Te", "Zn", "Zn", "Zn", "Zn", "Te", "Te", "Te", "Te", "Ti", "Ti", "Ti", "Si", "Si", "Si", "Si", "Si", "Si", "Si", "Si", "Ti", "Ti", "Si", "Ti", "Ti", "Si", "Si", "Si", "Si", "Ti", "Ti", "Si", "Si", "Si", "Si", "Si", "Ti", "Ti", "Si", "Si", "Si", "Si", "Ti", "Ti", "Si", "Si", "Si", "Si", "Ti", "Ti", "Si", "Si", "Si", "Si", "Ti", "Ti", "Si", "Si"], "cartesian_positions_angstrom": [[-4.607, -7.605, -14.979], [-2.567, -3.296, -14.896], [-8.385, -3.267, -14.863], [-5.501, -3.299, -14.799], [-7.584, -7.646, -14.757], [-10.435, -7.642, -14.735], [-6.95, -1.278, -14.311], [-9.06, -5.598, -14.294], [-1.158, -1.235, -14.3], [-3.99, -1.339, -14.208], [-6.151, -5.61, -14.129], [-3.263, -5.601, -14.117], [-5.636, -7.624, -12.802], [-7.232, -3.881, -12.745], [-3.924, -3.5, -12.692], [-9.875, -3.836, -12.64], [-9.074, -8.294, -12.602], [-11.787, -8.256, -12.522], [-8.508, -1.833, -12.16], [-10.324, -6.223, -11.994], [-7.615, -6.281, -11.896], [-5.794, -1.914, -11.889], [-2.576, -1.659, -11.645], [-6.285, -4.299, -10.116], [-6.726, -8.367, -9.902], [-10.559, -4.461, -9.914], [-6.638, -0.142, -9.835], [-4.185, -4.351, -8.475], [-8.398, -4.305, -8.437], [-0.186, 0.001, -8.403], [-8.798, -8.579, -8.325], [-4.319, -6.473, -6.896], [-8.63, -6.426, -6.844], [-8.665, -2.17, -6.896], [-4.326, -2.181, -6.921], [-6.486, -2.162, -5.35], [-2.162, -2.162, -5.35], [-6.486, -6.486, -5.35], [-10.809, -6.486, -5.35], [-6.486, 0.0, -3.822], [-2.162, 0.0, -3.822], [-6.486, -4.324, -3.822], [-10.809, -4.324, -3.822], [-4.324, -4.324, -2.293], [-8.647, -4.324, -2.293], [0.0, 0.0, -2.293], [-4.324, 0.0, -2.293], [-4.324, -2.162, -0.764], [-8.647, -2.162, -0.764], [-4.324, -6.486, -0.764], [-8.647, -6.486, -0.764], [-10.809, -6.486, 0.764], [-6.486, -6.486, 0.764], [-6.486, -2.162, 0.764], [-2.162, -2.162, 0.764], [-10.809, -4.324, 2.293], [-6.486, -4.324, 2.293], [-6.486, 0.0, 2.293], [-2.162, 0.0, 2.293], [-8.647, -8.647, 3.822], [-4.324, -8.647, 3.822], [-4.324, -4.324, 3.822], [-8.647, -4.324, 3.822], [-8.647, -6.486, 5.35], [-4.324, -6.486, 5.35], [-4.324, -2.162, 5.35], [-8.647, -2.162, 5.35], [-2.16, -2.176, 6.854], [-6.487, -2.114, 6.868], [-10.807, -6.499, 6.847], [-6.488, -6.51, 6.862], [-2.155, -0.031, 8.402], [-6.519, -4.308, 8.39], [-10.77, -4.35, 8.406], [-10.842, -8.608, 8.439], [-4.301, -4.334, 9.831], [-8.649, -8.606, 9.886], [-0.036, -0.009, 9.973], [-8.672, -4.274, 9.969], [-4.421, -2.194, 11.3], [-4.484, -6.433, 11.464], [-8.366, -6.459, 11.5], [-8.567, -2.148, 11.62], [-6.426, -4.125, 12.192], [-6.445, -6.581, 13.778], [-4.229, -2.308, 13.983], [-9.195, -6.662, 14.016], [-1.499, -2.346, 14.012], [-3.686, -6.63, 14.036], [-6.924, -2.38, 14.095], [-7.952, -4.588, 14.351], [-5.645, -0.28, 14.438], [-4.971, -4.631, 14.458], [-2.734, -0.29, 14.467], [-8.575, -0.37, 14.582], [-10.776, -4.679, 14.604], [-7.86, -7.234, 16.142], [-8.579, -2.906, 16.155], [-10.755, -7.248, 16.167], [-5.693, -2.918, 16.208], [-5.0, -7.266, 16.263], [-2.817, -2.956, 16.287], [-1.43, -0.907, 16.736], [-6.455, -5.245, 16.754], [-4.248, -0.917, 16.767], [-3.569, -5.255, 16.801], [-9.28, -5.255, 16.82], [-7.121, -0.928, 16.833], [-12.224, -7.857, 18.46], [-10.045, -3.538, 18.47], [-4.274, -3.523, 18.505], [-6.434, -7.847, 18.5], [-9.297, -7.867, 18.489], [-7.135, -3.54, 18.504], [-7.889, -5.85, 19.032], [-5.721, -1.529, 19.054], [-8.598, -1.557, 19.085], [-10.756, -5.882, 19.08], [-4.987, -5.865, 19.102], [-2.805, -1.551, 19.089], [-7.873, -8.503, 20.736], [-5.73, -4.163, 20.762], [-8.587, -4.13, 20.762], [-10.777, -8.46, 20.756], [-4.987, -8.489, 20.802], [-2.812, -4.164, 20.798], [-3.593, -6.462, 21.317], [-1.404, -2.145, 21.358], [-4.266, -2.192, 21.373], [-6.446, -6.505, 21.356], [-9.257, -6.511, 21.335], [-7.132, -2.171, 21.371]]}, "structure_relaxed_in_r2scan": {"lattice_angstrom": [[-8.647, 0.0, 0.0], [-4.324, -8.647, 0.0], [3.347, 2.864, 37.931]], "species": ["Si", "Si", "Si", "Ti", "Ti", "Si", "Si", "Si", "Ti", "Si", "Si", "Ti", "Si", "Si", "Si", "Ti", "Si", "Ti", "Si", "Si", "Ti", "Ti", "Zn", "Te", "Te", "Te", "Te", "Zn", "Zn", "Zn", "Zn", "Te", "Te", "Te", "Te", "Zn", "Zn", "Zn", "Zn", "Te", "Te", "Te", "Te", "Zn", "Zn", "Zn", "Zn", "Te", "Te", "Te", "Te", "Zn", "Zn", "Zn", "Zn", "Te", "Te", "Te", "Te", "Zn", "Zn", "Zn", "Zn", "Te", "Te", "Te", "Te", "Zn", "Zn", "Zn", "Zn", "Te", "Te", "Te", "Te", "Zn", "Zn", "Zn", "Zn", "Te", "Te", "Te", "Te", "Ti", "Ti", "Ti", "Si", "Si", "Si", "Si", "Si", "Si", "Si", "Si", "Ti", "Ti", "Si", "Ti", "Ti", "Si", "Si", "Si", "Si", "Ti", "Ti", "Si", "Si", "Si", "Si", "Si", "Ti", "Ti", "Si", "Si", "Si", "Si", "Ti", "Ti", "Si", "Si", "Si", "Si", "Ti", "Ti", "Si", "Si", "Si", "Si", "Ti", "Ti", "Si", "Si"], "cartesian_positions_angstrom": [[-4.609, -7.617, -15.042], [-2.539, -3.307, -14.943], [-8.362, -3.271, -14.904], [-5.507, -3.312, -14.821], [-7.583, -7.656, -14.798], [-10.442, -7.639, -14.792], [-6.948, -1.275, -14.354], [-9.056, -5.614, -14.326], [-1.161, -1.254, -14.354], [-4.036, -1.316, -14.259], [-6.161, -5.613, -14.187], [-3.276, -5.595, -14.169], [-5.652, -7.645, -12.903], [-7.202, -3.886, -12.746], [-3.823, -3.38, -12.767], [-9.852, -3.905, -12.677], [-9.052, -8.294, -12.609], [-11.79, -8.265, -12.595], [-8.52, -1.864, -12.195], [-10.33, -6.282, -12.075], [-7.624, -6.282, -11.961], [-5.794, -1.886, -11.93], [-2.289, -2.0, -11.253], [-6.328, -4.313, -10.081], [-6.718, -8.423, -9.934], [-10.621, -4.449, -9.848], [-6.63, -0.093, -9.856], [-4.244, -4.354, -8.441], [-8.424, -4.265, -8.427], [-0.178, 0.007, -8.428], [-8.786, -8.58, -8.341], [-4.326, -6.486, -6.873], [-8.632, -6.424, -6.843], [-8.661, -2.142, -6.868], [-4.334, -2.166, -6.9], [-6.486, -2.162, -5.35], [-2.162, -2.162, -5.35], [-6.486, -6.486, -5.35], [-10.809, -6.486, -5.35], [-6.486, 0.0, -3.822], [-2.162, 0.0, -3.822], [-6.486, -4.324, -3.822], [-10.809, -4.324, -3.822], [-4.324, -4.324, -2.293], [-8.647, -4.324, -2.293], [0.0, 0.0, -2.293], [-4.324, 0.0, -2.293], [-4.324, -2.162, -0.764], [-8.647, -2.162, -0.764], [-4.324, -6.486, -0.764], [-8.647, -6.486, -0.764], [-10.809, -6.486, 0.764], [-6.486, -6.486, 0.764], [-6.486, -2.162, 0.764], [-2.162, -2.162, 0.764], [-10.809, -4.324, 2.293], [-6.486, -4.324, 2.293], [-6.486, 0.0, 2.293], [-2.162, 0.0, 2.293], [-8.647, -8.647, 3.822], [-4.324, -8.647, 3.822], [-4.324, -4.324, 3.822], [-8.647, -4.324, 3.822], [-8.647, -6.486, 5.35], [-4.324, -6.486, 5.35], [-4.324, -2.162, 5.35], [-8.647, -2.162, 5.35], [-2.159, -2.145, 6.866], [-6.489, -2.132, 6.884], [-10.806, -6.5, 6.852], [-6.49, -6.507, 6.885], [-2.157, -0.015, 8.431], [-6.54, -4.314, 8.41], [-10.771, -4.334, 8.377], [-10.846, -8.613, 8.422], [-4.287, -4.352, 9.815], [-8.678, -8.614, 9.912], [-0.015, 0.026, 10.0], [-8.717, -4.262, 10.011], [-4.342, -2.211, 11.284], [-4.439, -6.41, 11.488], [-8.436, -6.47, 11.506], [-8.536, -2.113, 11.644], [-6.38, -4.066, 12.18], [-6.455, -6.586, 13.823], [-4.259, -2.314, 13.978], [-9.169, -6.693, 14.04], [-1.549, -2.366, 14.035], [-3.768, -6.673, 14.09], [-6.932, -2.392, 14.082], [-7.934, -4.624, 14.386], [-5.69, -0.314, 14.463], [-4.977, -4.636, 14.434], [-2.739, -0.309, 14.449], [-8.564, -0.415, 14.608], [-10.765, -4.698, 14.581], [-7.861, -7.259, 16.149], [-8.596, -2.904, 16.138], [-10.768, -7.252, 16.134], [-5.701, -2.923, 16.187], [-4.999, -7.3, 16.27], [-2.81, -2.966, 16.263], [-1.436, -0.928, 16.749], [-6.434, -5.262, 16.742], [-4.243, -0.931, 16.772], [-3.569, -5.255, 16.771], [-9.277, -5.257, 16.811], [-7.098, -0.943, 16.849], [-12.232, -7.859, 18.452], [-10.052, -3.532, 18.462], [-4.266, -3.53, 18.482], [-6.431, -7.853, 18.484], [-9.306, -7.874, 18.485], [-7.13, -3.546, 18.484], [-7.887, -5.856, 19.022], [-5.709, -1.535, 19.065], [-8.576, -1.553, 19.103], [-10.758, -5.876, 19.058], [-4.995, -5.858, 19.096], [-2.818, -1.544, 19.094], [-7.862, -8.501, 20.754], [-5.695, -4.166, 20.771], [-8.583, -4.129, 20.742], [-10.774, -8.461, 20.762], [-4.968, -8.471, 20.79], [-2.782, -4.161, 20.798], [-3.578, -6.447, 21.317], [-1.379, -2.124, 21.36], [-4.245, -2.184, 21.384], [-6.429, -6.499, 21.361], [-9.258, -6.5, 21.299], [-7.106, -2.177, 21.361]]}}], "notes_on_the_results": {"notes": ["in cells 1, 2 and 3 the two interfaces together are rich in the semiconductor's anions, as the search could choose among a face's endings and add atoms; a real contact with fewer to draw on could have another barrier", "the search could add or remove atoms at the chemical potentials given, as if from a reservoir, and the interface energy includes what that gained; had the two crystals been their only source, with pure elements left over, the same cells would give 1.85 J/m², or less if those elements reacted in turn", "the calculated gap is 0.2 to 0.4 eV narrower than the measured one"]}, "run_times": ["structure search with the learned potential PET-MAD, 3 runs (62 to 133 atoms): 268 to 624 s each on 16 vCPUs (Intel Xeon).", "r²SCAN relaxation in our DFT code, 3 runs (62 to 133 atoms): 65 to 319 s each on 16 vCPUs (AMD EPYC, Intel Xeon).", "r²SCAN single point in our DFT code (62 atoms): 90 s on 16 vCPUs (AMD EPYC).", "r²SCAN single point in our DFT code, 2 runs (132 to 133 atoms): 224 to 251 s each on 16 vCPUs (AMD EPYC)."]}